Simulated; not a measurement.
{"formula": "V3PN", "space_group": "Cmcm", "property": "surface energy and work function", "of": {"face": "(0 0 1)", "terminations": ["V, with N at 0.37 Å beneath it as cut", "VP, with V at 1.46 Å beneath it as cut"]}, "method": {"name": "r²SCAN on a slab", "program": "dft", "known_error": "In our r²SCAN tests, work functions were 0.2 eV too low on average and up to 0.7 (37 faces of 16 crystals), and five elements' mean surface energies within 21% of measurement; compounds' are untested."}, "notes": ["The surface stress is rough: in our test on one face of a metal, it went from 0.8 to 1.9 N/m with the mesh and the thickness.", "The cut breaks 40.1 V–V (2.78 to 3.24 Å), 20.1 V–P (2.41 to 2.46 Å) and 6.7 V–N (1.94 Å) bonds per nm², for the two new faces together.", "The slab's two sides differ, so its energy and stress are their means, and any pair of numbers is in the order of the terminations.", "The slab is bare and stoichiometric. A learned potential (PET-OMat) chose its cut and starting positions, from which r²SCAN relaxed it, with its middle held. A reconstruction may have been missed, and no other thickness was tried."], "values": {"mean_surface_energy_J_per_m2": 2.32, "work_function_eV": [3.88, 4.05], "mean_tensile_surface_stress_averaged_over_directions_N_per_m": 4.2, "outer_atoms_move_out_from_slab_middle_A": [{"V": -0.17}, {"V": -0.14, "P": 0.14}]}, "structure": {"cell": {"a": 3.1, "b": 9.652, "c": 7.338}, "sites": [["V", "4c", 0, 0.0661, 0.25], ["V", "8f", 0, 0.3654, 0.0508], ["P", "4c", 0, 0.748, 0.25], ["N", "4a", 0, 0, 0]], "relaxed_in": "r²SCAN", "starting_structure": "a calculated one from the Materials Project", "slab": {"atoms": 20, "thickness_A": 14.7, "surface_cell": {"a": 3.1, "b": 5.07, "gamma": 72.2}}}, "ground_state": {"method": "r²SCAN", "program": "dft", "energy_above_hull_meV_per_atom": 17, "magnetic_order": "none"}, "run_times": {"this_property": ["The learned potential PET-OMat, first guess at the structure, which DFT may not use (10 atoms): 9 s on 4 vCPUs (AMD EPYC).", "The learned potential PET-OMat, screening and relaxations of candidate slabs, 3 runs (at most 112 atoms): from 33 s (1 face) to 5.0 min (13 faces) on 16 vCPUs (AMD EPYC), summing to 6.5 min.", "r²SCAN relaxation in a fixed cell, 3 runs (cell with vacuum): from 49 s (50 atoms, 30 k-points, 6 steps) to 1.9 min (70 atoms, 20 k-points, 8 steps) on 16 vCPUs, summing to 3.8 min.", "r²SCAN single point, 5 runs: from 20 s (10 atoms, 1,782 k-points) to 71 s (70 atoms, 48 k-points, cell with vacuum) on 16 vCPUs, summing to 4.3 min.", "r²SCAN single point (10 atoms, 2,160 k-points): 97 s on 4 vCPUs (Intel Xeon Platinum 8488C).", "Together these used 4.0 vCPU-hours.", "These runs were for 3 cuts of its faces together."]}}